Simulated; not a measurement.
{"formula": "Ti2Ni2InBi", "space_group": "I-42d", "property": "band gap under pressure", "method": {"name": "r²SCAN, from cells of slightly less and more volume with the shape and atoms relaxed, at 0 K", "program": "dft", "known_error": "In our tests of r²SCAN on nine mostly stiff crystals without moments, the gap's dE/d ln V was on average 1.0 eV from the measured one and its dE/dP 7 meV per GPa, though a soft crystal's error per GPa can be many times that."}, "notes": ["The slopes leave out spin–orbit coupling, which can change them.", "The remaining notes are on the crystal's structure and ground state.", "Without spin–orbit coupling, the gap in r²SCAN of a compound of Pb, Bi or Po can be far wider than the real one, as it is in PbTe and Bi₂Te₃."], "caution": "Some of these results are doubtful; see the notes after them.", "structure": {"cell": {"a": 5.971, "c": 11.973}, "sites": [["Ti", "8c", 0, 0, 0.2436], ["Ni", "8d", 0.2489, 0.25, 0.125], ["In", "4a", 0, 0, 0], ["Bi", "4b", 0, 0, 0.5]], "relaxed_in": "r²SCAN", "starting_structure": "a calculated one from the Open Quantum Materials Database"}, "values": {"gap_slope_with_pressure_meV_per_GPa": 3.2, "gap_slope_with_log_volume_eV": -0.4, "least_direct_gap_slope_with_log_volume_eV": -0.4, "hydrostatic_bulk_modulus_GPa": 124}, "ground_state": {"method": "r²SCAN", "program": "dft", "energy_above_hull_meV_per_atom": 0, "band_gap_eV": 0.47, "band_gap_with_spin_orbit_eV": 0.46, "magnetic_order": "none"}, "notes_on_the_results": {"notes": ["With 2% less and more volume (steps of 0.02 in ln V), and the shape and atoms relaxed, the pressure changes by +2.60 and −2.37 GPa, which is a bulk modulus of 124 GPa. Each 1% of volume changes a by 0.33% and c by 0.35%.", "The r²SCAN gap changes by +8 meV when squeezed and by −8 meV when stretched, so dE/d ln V is −0.40 eV and dE/dP is 3.2 meV per GPa.", "The gap stays direct, so the least direct gap has nearly the same slope.", "A slope of under 1 eV in the volume is within the method's error, so even its sign is unsure."]}, "run_times": {"this_property": ["r²SCAN relaxation in a fixed cell, 5 runs (12 atoms, 200 k-points): from 10 s (1 step) to 21 s (4 steps) on 16 vCPUs (AMD EPYC), summing to 72 s.", "r²SCAN single point with band energies, 3 runs (12 atoms, bands at 37 k-points): from 24 s (5×5×5 k-mesh) to 25 s (147 k-points) on 4 vCPUs (AMD EPYC), summing to 74 s.", "Together these used 24 vCPU-minutes."]}}